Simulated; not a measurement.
{"formula": "Pt2Cu3Zn3", "space_group": "Pmmm", "property": "plasma frequency and Fermi velocity", "method": {"name": "r²SCAN", "program": "The DFT code and BoltzTraP2 26.3.1", "known_error": "In our tests on 28 metals, its plasma frequencies missed the measured ones by 13% in the median and were mostly too high, most of all in the magnets Fe and FeSn, at 1.7 and 2.6 times the measured."}, "notes": ["BoltzTraP2 interpolated the bands from 2184 irreducible k-points. The sums over the Fermi surface are at 300 K, without spin–orbit coupling. The plasma frequency is Drude's, unscreened. All electrons are taken to have one mean free path λ, which isn't calculated. Correlations that make electrons heavier are left out."], "structure": {"cell": {"a": 3.766, "b": 3.79, "c": 7.359}, "sites": [["Pt", "2q", 0, 0, 0.2507], ["Cu", "1e", 0, 0.5, 0], ["Cu", "2t", 0.5, 0.5, 0.246], ["Zn", "1b", 0.5, 0, 0], ["Zn", "1d", 0.5, 0, 0.5], ["Zn", "1g", 0, 0.5, 0.5]], "relaxed_in": "r²SCAN", "starting_structure": "a calculated one from the Alexandria database"}, "values": {"plasma_frequency_eV": 6.47, "rms_fermi_velocity_1e5_m_per_s": 8.43, "resistivity_times_mean_free_path_1e-16_ohm_m2": 10.7, "lowest_plasma_frequency_eV": 5.5, "highest_plasma_frequency_eV": 7.29, "resistivity_times_mean_free_path_along_best_axis_1e-16_ohm_m2": 9.29, "resistivity_times_mean_free_path_along_worst_axis_1e-16_ohm_m2": 12.5}, "ground_state": {"method": "r²SCAN", "program": "dft", "energy_above_hull_meV_per_atom": 8, "magnetic_order": "none"}, "notes_on_the_results": {"notes": ["The plasma frequency is 7.29 eV along c, 6.50 along a and 5.50 along b, with a root mean square of 6.47. On their own k-mesh, these sums have 0.30 states per eV and atom at the Fermi level.", "The resistivity times λ is 9.29 × 10⁻¹⁶ Ω m² along c, 10.9 along a and 12.5 along b, with a harmonic mean of 10.7."]}, "run_times": {"this_property": ["r²SCAN single point with band energies (8 atoms, 448 k-points, bands at 132 k-points): 19 s on 4 vCPUs (AMD EPYC).", "r²SCAN single point with band energies, 7 runs (8 atoms, 448 k-points): from 10 s (bands at 320 k-points) to 16 s (bands at 1,092 k-points) on 16 vCPUs (AMD EPYC), summing to 95 s.", "BoltzTraP2, band interpolation and Boltzmann transport, 4 runs (8 atoms, 6 bands): from 10 s (132 irreducible k-points) to 26 s (2,184 irreducible k-points) on 4 vCPUs (AMD EPYC), summing to 59 s.", "Together these used 31 vCPU-minutes."]}}